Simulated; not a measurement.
{"series": "Knocking atoms off Si₀.₅Ge₀.₅(100)-(2×1), with one H on each dimer atom, then modified (H replaced by F: 4 in the cell, or 3.3 per nm²), along the normal", "what_changes": "the kicked atoms", "about": "These values are gathered from the members' own records, and the series may have further members that aren't given here. A pair of members is compared in the methods that have both. The methods disagree on it if two put it in opposite orders, each by more than any stated margin, and it's otherwise too close to tell if one is within that margin. Signs are counted likewise. A percentage is null where the mean size is within the margin. Agreement between methods doesn't show that they're right.", "quantities": [{"quantity": "the least kick that takes it off, in eV", "methods_and_checks": ["Molecular dynamics in r²SCAN in VASP, on few k-points, with each threshold found to within 3%. Where surfaces are compared, each has one site, chosen for its few bonds to the host, and beside a foreign atom if any is. It needn't be the easiest site. A group's atoms all get the same velocity, and the threshold for a recoil of just one of them could be quite different. A sample was searched again in other functionals. Three thresholds in r²SCAN were checked against electron-beam damage. A threshold's largest part is the energy to free an atom, which was checked by 24 elements' cohesive energies, without zero-point or spin–orbit terms. In r²SCAN those are a mean of 0.36 eV (6%) off, and the differences between elements 0.51 eV (25%), of which 94% have the right sign. The three thresholds meet the marks that were set beforehand, and those differences miss theirs, of 20%. Neither check has a surface of this sort, so it's unchecked."], "members": [{"member": "F from atom 77, with 1 bond to Si", "r²SCAN": 6.68}, {"member": "SiF from atom 68, with 3 bonds to Ge", "note": "After a weaker kick it comes back while moving fast sideways, and might then bounce off.", "r²SCAN": 7.31}]}, {"quantity": "the frozen removal energy, in eV", "methods_and_checks": ["In VASP, on few k-points. The energy to take the kicked atoms far away with every atom frozen, theirs and the slab's, as single points on the r²SCAN structure. The slab and the free atoms are each neutral, and each the lowest that a few starting spins led to. The other methods start from r²SCAN's electronic states, and only rVV10 has long-range dispersion. Nothing relaxes, so it's more than a desorption energy. It can't be measured."], "members": [{"member": "F from atom 77, with 1 bond to Si", "r²SCAN": 5.84, "r²SCAN+rVV10": 5.87, "PBEsol": 6.2, "RPBE": 5.6, "HSE06": 5.73}, {"member": "SiF from atom 68, with 3 bonds to Ge", "r²SCAN": 5.85, "r²SCAN+rVV10": 6.02, "PBEsol": 5.8, "RPBE": 4.96, "HSE06": 5.91}], "agreement": {"margin": 0.1, "all methods": {"on_each_member's_sign": {"agree": 2, "disagree": 0}, "on_each_pair's_order": {"agree": 0, "disagree": 1}}, "r²SCAN+rVV10 against r²SCAN": {"on_each_member's_sign": {"agree": 2, "disagree": 0}, "on_each_pair's_order": {"agree": 0, "disagree": 0, "too_close_to_tell": 1}, "mean_difference": 0.1, "mean_absolute_difference_as_percent_of_the_mean_size": 1.7, "mean_absolute_difference_in_changes_between_members_as_percent_of_their_mean_size": null}, "PBEsol against r²SCAN": {"on_each_member's_sign": {"agree": 2, "disagree": 0}, "on_each_pair's_order": {"agree": 0, "disagree": 0, "too_close_to_tell": 1}, "mean_difference": 0.155, "mean_absolute_difference_as_percent_of_the_mean_size": 3.5, "mean_absolute_difference_in_changes_between_members_as_percent_of_their_mean_size": null}, "RPBE against r²SCAN": {"on_each_member's_sign": {"agree": 2, "disagree": 0}, "on_each_pair's_order": {"agree": 0, "disagree": 0, "too_close_to_tell": 1}, "mean_difference": -0.565, "mean_absolute_difference_as_percent_of_the_mean_size": 9.7, "mean_absolute_difference_in_changes_between_members_as_percent_of_their_mean_size": null}, "HSE06 against r²SCAN": {"on_each_member's_sign": {"agree": 2, "disagree": 0}, "on_each_pair's_order": {"agree": 0, "disagree": 0, "too_close_to_tell": 1}, "mean_difference": -0.025, "mean_absolute_difference_as_percent_of_the_mean_size": 1.5, "mean_absolute_difference_in_changes_between_members_as_percent_of_their_mean_size": null}}}]}